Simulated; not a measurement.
{"formula": "Zr4SnC2", "space_group": "Cmcm", "property": "plasma frequency and Fermi velocity", "method": {"name": "r²SCAN", "program": "The DFT code and BoltzTraP2 26.3.1", "known_error": "In our tests on 28 metals, its plasma frequencies missed the measured ones by 13% in the median and were mostly too high, most of all in the magnets Fe and FeSn, at 1.7 and 2.6 times the measured."}, "notes": ["BoltzTraP2 interpolated the bands from 420 irreducible k-points. The sums over the Fermi surface are at 300 K, without spin–orbit coupling. The plasma frequency is Drude's, unscreened. All electrons are taken to have one mean free path λ, which isn't calculated. Correlations that make electrons heavier are left out."], "values": {"plasma_frequency_eV": 3.25, "rms_fermi_velocity_1e5_m_per_s": 4.25, "resistivity_times_mean_free_path_1e-16_ohm_m2": 20.7, "lowest_plasma_frequency_eV": 2.52, "highest_plasma_frequency_eV": 4.28, "resistivity_times_mean_free_path_along_best_axis_1e-16_ohm_m2": 12.1, "resistivity_times_mean_free_path_along_worst_axis_1e-16_ohm_m2": 32.3}, "structure": {"cell": {"a": 3.467, "b": 11.548, "c": 12.146}, "sites": [["Zr", "4a", 0, 0, 0], ["Zr", "4c", 0, 0.4108, 0.25], ["Zr", "8f", 0, 0.2592, 0.6017], ["Sn", "4c", 0, 0.1084, 0.25], ["C", "8f", 0, 0.3647, 0.0602]], "relaxed_in": "r²SCAN", "starting_structure": "a calculated one from the Alexandria database"}, "ground_state": {"method": "r²SCAN", "program": "dft", "energy_above_hull_meV_per_atom": 77, "magnetic_order": "none"}, "notes_on_the_results": {"notes": ["The plasma frequency is 4.28 eV along a, 2.64 along c and 2.52 along b, with a root mean square of 3.25. On their own k-mesh, these sums have 0.39 states per eV and atom at the Fermi level.", "The resistivity times λ is 12.1 × 10⁻¹⁶ Ω m² along a, 31.7 along c and 32.3 along b, with a harmonic mean of 20.7."]}, "run_times": {"this_property": ["r²SCAN single point with band energies, 5 runs (14 atoms, 192 k-points): from 6 s (bands at 68 k-points) to 33 s (bands at 320 k-points) on 16 vCPUs, summing to 95 s.", "BoltzTraP2, band interpolation and Boltzmann transport, 3 runs (14 atoms, 7 bands): from 4 s (68 irreducible k-points) to 4 s (420 irreducible k-points) on 4 vCPUs (AMD EPYC), summing to 12 s.", "Together these used 26 vCPU-minutes."]}}